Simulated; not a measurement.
{"formula": "AgBiPdF6", "space_group": "P4_2nm", "property": "piezoelectric response", "method": {"name": "r²SCAN, from the Berry phases and stresses of strained cells, the Born charges and the vibrations at Γ, at 0 K", "program": "dft", "known_error": "In our tests of r²SCAN on three crystals like wurtzite, d₃₃ was 2 to 20% from the measured one, and a soft crystal's coefficients, or those whose electrons' and atoms' parts largely cancel, can be much further off; none of those tests was on a magnet."}, "notes": ["The values leave out spin–orbit coupling.", "The remaining notes are on the crystal's structure and ground state.", "With spin–orbit coupling a gap in r²SCAN is usually too narrow, so it needn't be nearer the real one than the gap without.", "r²SCAN can choose the wrong magnetic order, or give one to a crystal that really has none."], "caution": "The crystal's structure or ground state is in some doubt; see the notes after the results.", "structure": {"cell": {"a": 5.253, "c": 10.773}, "sites": [["Ag", "2a", 0, 0, 0], ["Bi", "2a", 0, 0, 0.332], ["Pd", "2a", 0, 0, 0.666], ["F", "4c", 0.1822, 0.1822, 0.5055], ["F", "4c", 0.1962, 0.1962, 0.817], ["F", "4c", 0.207, 0.207, 0.1793]], "relaxed_in": "r²SCAN", "starting_structure": "a calculated one from the Alexandria database"}, "values": {"largest_longitudinal_e_C_per_m2": null, "largest_longitudinal_d_pC_per_N": null, "largest_shear_d_pC_per_N": null, "size_of_hydrostatic_d_pC_per_N": null, "largest_longitudinal_g_mV_m_per_N": null, "largest_thickness_coupling_k2_percent": null, "largest_shear_thickness_coupling_k2_percent": null, "largest_clamped_film_e31f_C_per_m2": null, "largest_harvesting_figure_GPa": null, "e_C_per_m2": null, "d_pC_per_N": null}, "ground_state": {"method": "r²SCAN", "program": "dft", "energy_above_hull_meV_per_atom": 78, "magnetic_order": "antiferromagnetic"}, "notes_on_the_results": {"notes": ["No reliable coefficients were found. A vibration at Γ is imaginary, at 38i cm⁻¹, so in r²SCAN the crystal would distort, unless zero-point motion or heat holds it. The response to a strain is given only at a minimum. That vibration's kinetic energy is 41% F, 38% Bi and 21% Ag. Moving the atoms along the vibration at 38i cm⁻¹ would lower the space group to Cm or Pc, or further, depending on how its components are combined.", "The remaining notes are on the crystal's structure and ground state.", "The ground state's band edges weren't searched for again with spin–orbit coupling, so its gap with that may be too wide.", "Without a U, the gap in r²SCAN of a compound with moments on an open d shell can be several times too narrow."]}, "run_times": {"this_property": ["r²SCAN finite-difference Γ-point phonons with their ground state (36 atoms, 32 k-points, spin-polarised): 18 min on 16 vCPUs (Intel Xeon).", "r²SCAN single point with Berry-phase polarisation, 22 runs (36 atoms, 4×4×4 k-mesh, spin-polarised): 15 s to 4.2 min each on 16 vCPUs, summing to 44 min.", "HSE06 single point (36 atoms, 9 k-points, spin-polarised): 33 s on 16 vCPUs (AMD EPYC).", "HSE06 DFPT permittivity and Born charges with their ground state (36 atoms, 9 k-points, further k-points of its own for the field's response, spin-polarised): 9.1 min on 32 vCPUs (Intel Xeon).", "Together these used 21 vCPU-hours."]}}